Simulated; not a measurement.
{"formula": "Y3Cu3Sb4", "space_group": "I-43d", "property": "point defect", "of": {"defect": "O on Sb's site"}, "method": {"name": "r²SCAN supercell at one k-point, searched from several starting structures in PBEsol, corrected for its size, and set against HSE06's band edges", "program": "VASP 6.6.1, with our DFT code for the band edges and the permittivity, and pydefect 0.10.1 for the correction"}, "notes": ["Charges from +1 to −3 were calculated, in a supercell of 60 atoms whose images lie 9.6 Å apart. There, at one mean-value k-point, away from Γ, VASP relaxed 22 defect structures with PBEsol, and then, with r²SCAN, the best at each charge that the defect held. A relaxation stops, often at its first step in the second functional, once it is predicted to gain under 4 meV more in the first or 8 meV in the second, and that gain is counted. One that runs out of steps may have up to 50 meV left. The size correction (after Kumagai and Oba) uses a static permittivity of 28, from our DFT code's perturbation theory with r²SCAN. That functional gives this crystal a direct gap of only 0.48 eV, so the permittivity is a rough one, from a coarse k-mesh that avoids the points of high symmetry.", "O₂ is taken as no richer than at 1000 K and 1 bar, and all else is at 0 K."], "caution": "Some of these results are doubtful; see the notes after them.", "structure": {"cell": {"a": 9.569}, "sites": [["Y", "12a", 0.375, 0, 0.25], ["Cu", "12b", 0.875, 0, 0.25], ["Sb", "16c", 0.0782, 0.0782, 0.0782]], "relaxed_in": "r²SCAN", "starting_structure": "a calculated one from the Materials Project"}, "values": {"host_band_gap_eV": 0.63, "stable_charges": [1, 0, -1], "transition_levels": [{"charges": "+1/0", "above_valence_band_eV": 0.31, "below_conduction_band_eV": 0.32}, {"charges": "0/-1", "above_valence_band_eV": 0.51, "below_conduction_band_eV": 0.12}], "formation_energy_with_fermi_level_at_valence_band_top_eV": {"+1": 3.71, "0": 4.01, "-1": 4.52, "-2": 5.32, "-3": 6.16}, "formation_energy_with_fermi_level_in_mid_gap_eV": 4.01, "growth_for_these_energies": {"favours_the_defect": "most", "chemical_potentials_from_elements_at_0_K_eV": {"O": -4.64, "Sb": 0.0}, "in_equilibrium_with": ["the phases into which the crystal would decompose, in its place", "elemental Cu", "solid YSb from the Materials Project", "solid YCuSb₂ from the Materials Project", "solid Y₂SbO₂ (structure by analogy)"]}, "unpaired_electrons": {"+1": 0, "0": 1, "-1": null}, "capture_of_a_carrier": {"charge_before": 1, "captures": "electron", "zero_phonon_line_eV": 0.32, "relaxation_energy_eV": 0.41, "mean_phonon_energy_meV": 5, "huang_rhys_factor": 79.2, "classical_barrier_to_nonradiative_capture_eV": 0.0, "emission_peak_if_radiative_eV": null, "emission_width_at_300_K_eV": null}}, "ground_state": {"method": "r²SCAN", "program": "our DFT code", "energy_above_hull_meV_per_atom": 8, "magnetic_order": "none"}, "notes_on_the_results": {"notes": ["Aligned by the mean electrostatic potential, HSE06's valence-band top lies 0.18 eV below r²SCAN's, and its conduction-band bottom 0.01 eV above r²SCAN's, whose gap is 0.44 eV with the supercell's settings. These values leave out spin–orbit coupling, which narrows the ground state's gap by 0.09 eV. Unless it is said below, a deep level stays put while those edges move, so its depth changes by that edge's shift.", "At a charge of +1, it has 3 Y at 2.25 to 2.32 Å, where Sb had 3 Cu at 2.65 Å and 6 Y at 3.26 to 3.37 Å (of which 3 Y are now 4.40 Å away and 3 Cu are now 2.86 to 2.97 Å away), and lies 1.2 Å off the site. At a charge of 0, with one unpaired electron and 62% of the atoms' spin on four Y and one Cu, it has 1 Cu at 2.02 Å and 3 Y at 2.20 to 2.38 Å, where Sb had 3 Cu at 2.65 Å and 6 Y at 3.26 to 3.37 Å (of which 3 Y are now 4.12 to 4.50 Å away and 2 Cu are now 3.32 to 3.71 Å away), and lies 1.3 Å off the site, and 2 Y atoms have moved 0.6 to 0.7 Å towards the defect's site. At a charge of −1, it has 1 Cu at 2.02 Å and 3 Y at 2.18 to 2.33 Å, where Sb had 3 Cu at 2.65 Å and 6 Y at 3.26 to 3.37 Å (of which 3 Y are now 4.18 to 4.51 Å away and 2 Cu are now 3.30 to 3.75 Å away), and lies 1.4 Å off the site, and 2 Y atoms have moved 0.6 to 0.8 Å towards the defect's site.", "At a charge of −3 it or the atoms near it can rearrange, but the best such structure that was found misses being stable by 0.38 eV where it comes nearest: it has 1 Cu at 2.01 Å and 3 Y at 2.10 to 2.27 Å, where Sb had 3 Cu at 2.65 Å and 6 Y at 3.26 to 3.37 Å (of which 3 Y are now 3.62 to 4.98 Å away and 2 Cu are now 3.29 to 3.40 Å away), and lies 1.6 Å off the site, and one Y atom has moved 2.2 Å towards the defect's site.", "These energies put the crystal 8 meV per atom above its competing phases of other formulas, which is within the functional's error, so it is taken as level with them, which narrows the chemical potentials' range or fixes them.", "At a charge of +1 the defect can capture an electron from the conduction-band bottom, which frees 0.32 eV. The atoms then move, by 13.9 amu^½ Å in mass-weighted distance, and give 0.41 eV to phonons, which is more than that, so it gives off no light. By the forces that set off that motion, the phonons' mean energy is 5 meV, and so the Huang–Rhys factor is 79. The two states' parabolas cross 0.00 eV up, which is the classical barrier to capture without light. Any error in HSE06's gap passes into these energies. Stiff modes rule the phonons' mean energy, so the Huang–Rhys factor is a lower bound. In our tests in GaN, this method's emission peaks were 0.15 to 0.9 eV too low.", "The spin isn't settled, since with two unpaired electrons the charge of −1 lies only about 0.11 eV higher than with none.", "At a charge of −2, where it isn't stable, the last carriers may be the band's own, which only so small a cell holds near the defect. The charge 0 is stable by only 0.10 eV, which is within this method's error, so it may not be stable at all. Each charge's spin was chosen at a k-point that splits degenerate levels, and in PBEsol unless another came close there, so a higher one may be the true one. Only the nearest neighbours are listed, so longer bonds may be left out.", "The remaining notes are on the crystal's structure and ground state.", "In r²SCAN, a gap as narrow as this crystal's is often half the real one, or less."], "on_the_method": {"known_error": "Twenty donors' levels were 0.15 eV from measured ones on average, but the seven deeper than 0.1 eV were 0.4 off and the worst 1.4; formation energies were 0.5 eV off for Schottky and Frenkel pairs, nearly all in halides, and a like calculation of neutral oxygen vacancies was 0.8 eV off."}}, "run_times": {"this_property": ["Our DFT code, r²SCAN single point (20 atoms, 3×3×3 k-mesh): 8 s on 4 vCPUs (Intel Xeon 6975P-C).", "Our DFT code, HSE06 single point with band energies (20 atoms, 32 k-points, bands at 1 k-point): 2.5 min on 16 vCPUs (AMD EPYC).", "Our DFT code, r²SCAN single point with band energies (20 atoms, 4×4×4 k-mesh, bands at 4 k-points): 22 s on 4 vCPUs (AMD EPYC).", "Our DFT code, r²SCAN DFPT permittivity and Born charges with their ground state (20 atoms, 3×3×3 k-mesh): 4.9 min on 16 vCPUs (AMD EPYC).", "Our DFT code, r²SCAN DFPT Γ-point phonons with their ground state (20 atoms, 3×3×3 k-mesh): 21 min on 16 vCPUs (AMD EPYC).", "pydefect, finite-size charge corrections, 25 runs: 2 to 3 s each on 4 vCPUs, summing to 55 s.", "Its runs, timed or not, include those on the perfect crystal, and any on an element, but not those behind its hull of competing phases."]}}